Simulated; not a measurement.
{"material": "amorphous B₆₅Al₃₅ oxide", "nominal_atomic_percent": {"Al": 14.0, "B": 26.0, "O": 60.0}, "how_its_cells_were_made": "The learned potential PET-MAD-S 1.6 cooled 6 melts of about 100 atoms (starting temperature 3100 to 3500 K) at 87 to 97 K/ps, with its pressure corrected to DFT's, to 45% of their starting temperature, and then to 300 K in a few ps. VASP, in r²SCAN+rVV10 without spin, then relaxed each glass's atoms and volume at 0 K. Springs kept the hot anions from pairing. So fast a quench leaves more disorder than a real glass has, and the composition may really crystallise or unmix.", "cell": "Number 4 of 6. One cell's values scatter about the glass's.", "atoms_in_the_cell": {"Al": 14, "B": 26, "O": 60}, "structure": {"method": "A learned potential's quench, last relaxed in r²SCAN+rVV10 by our DFT code.", "cubic_cell_side_angstrom": 10.664, "positions_angstrom": {"Al": [[3.02, 6.34, 1.49], [0.84, 2.38, 1.16], [3.83, 1.76, 10.13], [2.88, 7.15, 6.9], [6.45, 5.34, 7.92], [9.71, 0.75, 8.25], [0.42, 7.87, 3.14], [5.31, 8.37, 7.61], [9.33, 3.61, 7.9], [4.09, 5.12, 3.82], [7.69, 7.76, 3.48], [0.5, 6.62, 8.39], [1.11, 1.47, 6.63], [5.58, 10.17, 10.13]], "B": [[2.33, 6.54, 4.38], [0.99, 2.0, 3.8], [4.26, 7.56, 9.66], [2.35, 4.53, 7.9], [1.26, 9.46, 6.9], [5.98, 3.47, 0.64], [6.04, 5.79, 1.83], [9.02, 4.12, 5.08], [7.3, 1.97, 9.52], [6.99, 4.95, 3.96], [4.64, 2.4, 3.97], [7.22, 7.24, 5.92], [3.3, 3.53, 0.87], [5.7, 3.73, 5.67], [4.87, 10.61, 3.64], [0.69, 10.64, 2.55], [0.03, 10.34, 0.14], [8.61, 6.4, 8.65], [3.41, 9.61, 5.63], [0.67, 4.0, 9.53], [3.46, 2.55, 7.65], [6.61, 9.68, 2.04], [0.91, 7.79, 0.33], [6.78, 6.41, 10.28], [7.1, 10.65, 7.91], [9.32, 6.29, 4.79]], "O": [[0.1, 9.5, 2.85], [3.97, 8.57, 6.38], [0.48, 0.54, 1.23], [4.73, 6.01, 2.38], [6.5, 6.73, 0.91], [2.78, 4.7, 0.98], [3.18, 3.85, 7.09], [7.06, 6.06, 3.13], [10.59, 2.21, 7.75], [6.38, 4.41, 1.51], [0.91, 2.24, 5.11], [9.46, 7.29, 3.82], [1.42, 0.71, 3.41], [8.18, 5.14, 8.18], [5.93, 5.62, 9.55], [5.99, 4.06, 6.9], [1.99, 3.96, 9.1], [0.98, 6.89, 10.03], [4.63, 3.11, 0.54], [6.81, 2.69, 10.57], [6.5, 10.32, 0.87], [0.44, 9.06, 0.13], [3.89, 3.41, 3.5], [1.33, 7.38, 1.63], [3.31, 6.22, 5.32], [6.43, 7.0, 7.06], [0.6, 2.84, 2.8], [6.09, 9.89, 7.46], [6.71, 0.71, 9.15], [7.73, 8.98, 2.34], [2.56, 2.34, 0.65], [7.94, 4.04, 4.16], [6.93, 8.16, 5.01], [1.39, 7.47, 4.54], [8.97, 3.47, 6.2], [7.93, 6.94, 9.72], [10.51, 4.75, 8.72], [0.41, 10.47, 7.27], [9.56, 7.1, 8.03], [9.98, 0.28, 9.89], [5.33, 8.49, 9.49], [3.65, 7.28, 0.13], [4.0, 7.12, 8.33], [4.06, 10.29, 4.69], [1.4, 8.17, 7.38], [5.56, 9.66, 2.98], [4.89, 1.27, 3.25], [9.98, 5.12, 4.75], [2.1, 9.91, 5.89], [4.0, 0.11, 10.23], [8.37, 2.36, 8.8], [8.33, 0.05, 7.45], [8.26, 6.35, 5.68], [2.51, 5.83, 3.23], [5.76, 4.82, 4.65], [1.86, 5.77, 7.52], [0.17, 3.32, 10.57], [4.34, 2.5, 8.66], [5.28, 2.53, 5.22], [2.72, 1.51, 7.25]]}}, "density": {"method": "The volume that VASP's r²SCAN+rVV10 gave after the learned potential's quench.", "known_error": "It was 4% from the measured density (root mean square) in 45 oxide glasses and dense films.", "g_per_cm3": 2.22}, "thermal_conductivity": {"method": "Calculated by the harmonic theory of Allen and Feldman, in r²SCAN+rVV10 without spin, by our plane-wave PAW DFT code. That relaxed the cell's atoms again at its volume, to 0.003 eV/Å, and found its force constants by perturbation theory, at 500 eV and Γ. They were interpolated to 4×4×4 wavevectors, with the long-ranged forces of the Born charges. A mode's diffusivity sums its couplings to the others by the heat flux, and we gave that sum's delta function a Gaussian's standard deviation of 1.8 meV, which is four spacings of the lower half of the modes. The modes have Bose–Einstein statistics, and the structure is frozen at every temperature. Anharmonicity, the long free paths of sound waves, any electrons' heat and a film's interfaces are left out.", "known_error": "It usually reads low, and it failed its check on films. For about 55 bulk oxide glasses at room temperature, it gave a median 0.8 of the measured value, and 0.65 to 1.1 for eight in ten. About a quarter of those were measured as diffusivities, which we multiplied by our own heat capacities. For 19 oxide and nitride films the median was 0.8 too, but that range was 0.5 to 1.6, and it predicted the changes between one laboratory's films no better than assuming none. In–Zn and In–Ga–Zn oxides read 0.45 to 0.75, and no oxide of Hf or Zr could be checked. Other temperatures are nearly unchecked, and the cold values can be much lower still, as Si₃N₄'s was at 100 K.", "at_300_k_w_per_m_k": 0.728, "along_x_y_and_z_at_300_k_w_per_m_k": [0.62, 0.765, 0.8], "by_temperature_w_per_m_k": {"100 K": 0.346, "150 K": 0.486, "200 K": 0.59, "250 K": 0.668, "300 K": 0.728, "400 K": 0.815, "500 K": 0.873, "600 K": 0.914}}, "dielectric_response": {"method": "Perturbation theory in r²SCAN+rVV10 by our DFT code, on a shifted 2×2×2 mesh, with the ions' part from the harmonic modes at Γ. One soft mode can dominate that part in a cell.", "known_error": "These weren't themselves checked against measurements. In 356 oxide cells both constants were a median 2% above those of a method in VASP, whose static constant erred by about 25% against measured oxides. That one was 1.6 to 1.8 times too high for five of nine films with much La or Zr, and only 0.4 to 0.6 of the four highest measured constants, those of Nb₂O₅, SrTa₂O₆, LaLuO₃ and a bismuth borate.", "electronic_dielectric_constant": 2.32, "static_dielectric_constant": 4.98, "mean_born_charges_e": {"Al": 2.78, "B": 2.2, "O": -1.6}}, "run_times": ["r²SCAN+rVV10 relaxation, perturbation theory with a field and Allen–Feldman sums in our DFT code (100 atoms): 383 s on 16 vCPUs (AMD EPYC)."]}